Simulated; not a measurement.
{"formula": "Be2Sn2As3P", "space_group": "C2", "property": "point defect", "of": {"defect": "Sn vacancy"}, "method": {"name": "r²SCAN supercell at one k-point, searched from several starting structures in PBEsol, corrected for its size, and set against HSE06's band edges", "program": "VASP 6.6.1, with our DFT code for the band edges and the permittivity, and pydefect 0.10.1 for the correction"}, "notes": ["Charges from +2 to −4 were calculated, in a supercell of 48 atoms whose images lie 10.4 Å apart. There, at one mean-value k-point, away from Γ, VASP relaxed 57 defect structures with PBEsol, and then, with r²SCAN, the best at each charge that the defect held. A relaxation stops, often at its first step in the second functional, once it is predicted to gain under 4 meV more in the first or 8 meV in the second, and that gain is counted. One that runs out of steps may have up to 50 meV left. The size correction (after Kumagai and Oba) uses a static permittivity of 12.8 to 13.1 by axis.", "At a charge of −2 or above, the vacancy's holes can bond the anions around it in many ways. So further starting structures brought those anions together, or moved one towards the empty site. The most promising new structures, if any, were also relaxed in r²SCAN, and count where it finds them clearly lower. A still lower one isn't ruled out."], "values": {"host_band_gap_eV": 1.36, "stable_charges": [1, 0], "transition_levels": [{"charges": "+1/0", "above_valence_band_eV": 0.13, "below_conduction_band_eV": 1.24}], "formation_energy_with_fermi_level_at_valence_band_top_eV": {"+2": 2.07, "+1": 1.93, "0": 2.06, "-2": 5.08, "-3": 6.32, "-4": 7.79}, "formation_energy_with_fermi_level_in_mid_gap_eV": 2.06, "growth_for_these_energies": {"favours_the_defect": "most", "chemical_potentials_from_elements_at_0_K_eV": {"Sn": 0.0}, "in_equilibrium_with": ["elemental Sn"]}, "unpaired_electrons": {"+1": 1, "0": 0}}, "structure": {"cell": {"a": 12.473, "b": 5.562, "c": 5.561, "beta": 116.28}, "sites": [["Be", "4c", 0.1214, 0, 0.3804], ["Sn", "4c", 0.1241, 0.4876, 0.87], ["As", "2a", 0, 0.7955, 0], ["As", "4c", 0.2499, 0.7439, 0.6952], ["P", "2b", 0, 0.1954, 0.5]], "relaxed_in": "r²SCAN", "starting_structure": "a calculated one from the Open Quantum Materials Database"}, "ground_state": {"method": "r²SCAN", "program": "our DFT code", "energy_above_hull_meV_per_atom": 3, "magnetic_order": "none"}, "notes_on_the_results": {"notes": ["Aligned by the mean electrostatic potential, HSE06's valence-band top lies 0.21 eV below r²SCAN's, and its conduction-band bottom 0.16 eV above r²SCAN's, whose gap is 0.99 eV with the supercell's settings. These values leave out spin–orbit coupling, which narrows the ground state's gap by 0.09 eV. Unless it is said below, a deep level stays put while those edges move, so its depth changes by that edge's shift.", "No negative state was found to be stable in the gap (though the crossing (0/−3) lies only 0.06 eV inside the conduction band).", "At a charge of 0, one As atom nearby moves 2.5 Å, into the empty site, and then has 1 P at 2.43 Å and 2 As at 2.52 Å. At a charge of +1, with one unpaired electron and 36% of the atoms' spin on one Sn, one As atom nearby moves 2.5 Å, into the empty site, and then has 1 P at 2.40 Å and 2 As at 2.50 to 2.53 Å.", "At a charge of −4 it or the atoms near it can rearrange, but the best such structure that was found misses being stable by 0.29 eV where it comes nearest: its nearest P (at first 2.54 Å away) moves about 0.1 Å inwards, and its 3 nearest As (at first 2.61 Å away) move about 0.2 Å inwards.", "These energies put the crystal 3 meV per atom above its competing phases of other formulas, which is within the functional's error, so it is taken as level with them, which narrows the chemical potentials' range or fixes them.", "At a charge of +2, where it isn't stable, the last carriers may be the band's own, which only so small a cell holds near the defect. The size correction reaches 3.6 eV, so the energy at a charge of −3 and −4 is less sure. The level (+1/0) lies inside r²SCAN's own valence band, and would leave the gap if it moved with that edge to HSE06's. At a charge of 0 and +1 it has in effect become As on Sn's site beside a vacancy of As. No barrier to that change was calculated, so a plain vacancy may persist, with other levels. Only the nearest neighbours are listed, so longer bonds may be left out.", "The remaining notes are on the crystal's structure and ground state.", "At its size, the gap in r²SCAN is typically 20 to 40% too narrow, by our tests, and can be under half the real one."], "on_the_method": {"known_error": "This sort of defect wasn't checked systematically, but donors' levels deeper than 0.1 eV were 0.4 eV from measured ones on average, and anion vacancies' 0.6 eV; formation energies were 0.5 eV off for Schottky and Frenkel pairs, nearly all in halides, and a like calculation of neutral oxygen vacancies was 0.8 eV off."}}, "run_times": {"this_property": ["Our DFT code, r²SCAN single point (8 atoms, 48 k-points): 5 s on 4 vCPUs (AMD EPYC 9R45).", "Our DFT code, HSE06 single point with band energies (8 atoms, 5×5×5 k-mesh, bands at 3 k-points): 2.9 min on 16 vCPUs (AMD EPYC).", "Our DFT code, r²SCAN single point with band energies (8 atoms, 135 k-points, bands at 4 k-points): 10 s on 4 vCPUs (Intel Xeon 6975P-C).", "Our DFT code, r²SCAN DFPT Γ-point phonons, permittivity and Born charges with their ground state (8 atoms, 128 k-points, 432-point k-mesh for the density and further k-points of its own for the field's response): 55 s on 16 vCPUs (AMD EPYC).", "pydefect, finite-size charge corrections, 50 runs: 1 to 4 s each on 4 vCPUs (AMD EPYC), summing to 1.9 min.", "Its runs, timed or not, include those on the perfect crystal, and any on an element, but not those behind its hull of competing phases."]}}